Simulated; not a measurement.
{"formula": "Ca2MgAg3Al4", "space_group": "P-4m2", "property": "Bader charges", "method": {"name": "r²SCAN, with Bader's analysis of the density", "program": "our DFT code", "known_error": "In our tests on over 100 crystals, our DFT code's and VASP's mean charges of an element differed by 0.01 e in the median, and by about 0.3 e at most, in perchlorates, where our DFT code's match a calculation with all the electrons."}, "notes": ["Sites are numbered by element in the order of the structure's list, and are given only where an element's atoms differ by 0.05 e or more.", "A Bader charge is not an oxidation state: in a salt it's usually smaller, and in an alloy it also counts how the atoms share the space.", "Our own script averages the atoms' charges, and gives any maximum of the density on a bond between two like atoms of a non-metal or metalloid to those atoms.", "Electrons between the atoms, as in an electride, count as an atom's unless the density has a maximum there."], "values": {"mean_charges_e": {"Ca": 1.39, "Mg": 1.44, "Ag": -1.89, "Al": 0.36}, "charges_of_unlike_sites_e": {"Ag1": -1.46, "Ag2": -2.1, "Al1": 0.97, "Al2": 0.97, "Al3": -0.25}, "mean_basin_volumes_Å3": {"Ca": 14.9, "Mg": 7.5, "Ag": 32.1, "Al": 19.5}}, "structure": {"cell": {"a": 4.226, "c": 11.856}, "sites": [["Ca", "2g", 0, 0.5, 0.2613], ["Mg", "1a", 0, 0, 0], ["Ag", "1b", 0.5, 0.5, 0], ["Ag", "2g", 0, 0.5, 0.6338], ["Al", "1c", 0.5, 0.5, 0.5], ["Al", "1d", 0, 0, 0.5], ["Al", "2g", 0, 0.5, 0.8496]], "relaxed_in": "r²SCAN", "starting_structure": "a calculated one from the Alexandria database"}, "ground_state": {"method": "r²SCAN", "program": "our DFT code", "energy_above_hull_meV_per_atom": 93, "magnetic_order": "none"}, "run_times": {"this_property": ["Our DFT code, r²SCAN single point with Bader charges (10 atoms, 432 k-points): 19 s on 4 vCPUs (AMD EPYC)."]}}